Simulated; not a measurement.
{"formula": "YCoP", "space_group": "P-6m2", "property": "magnetocrystalline anisotropy and orbital moments", "method": {"name": "r²SCAN with spin–orbit coupling, in the projected form, by second variation, summed by tetrahedra", "program": "dft", "known_error": "On 20 ferromagnetic metals in our tests, given their measured structures and orders, it had the measured easy direction for 16 and the anisotropy constant within a factor of two for 10, but another order can reverse its sign. r²SCAN has no unique form for spins that can tilt. On 60 random magnets with small cells, in the DFT code but with smearing, older PAW data and coarser k-meshes, the spin–orbit part in its multicollinear form, which we trust less, differed from the projected form's by a median of 21%, and had the other sign for 6. In the projected form, second variation came within 10% of self-consistent runs for 56 of the 58 of those that had both."}, "notes": ["The anisotropy is for 0 K, and includes the dipolar energy. We haven't tested the orbital moments against measurements.", "The remaining notes are on the crystal's structure and ground state.", "r²SCAN puts the magnetic metals Cr, Fe and Co too low in energy beside many of their compounds, so one that has been made can seem unstable, most of all where that element is among its competing phases.", "r²SCAN can give a metal moments that are too large, or that the real one lacks, and can choose the wrong order."], "values": {"anisotropy_constant_MJ_per_m3": 0.071, "anisotropy_energy_meV_per_magnetic_atom": 0.023, "easy_axis": "c", "direction_is_clear_of_the_k_point_error": false, "orbital_moments_μB": {"spins along c": {"Co": 0.059}, "spins along a": {"Co": 0.059}}}, "structure": {"cell": {"a": 3.819, "c": 4.032}, "sites": [["Y", "1a", 0, 0, 0], ["Co", "1d", "1/3", "2/3", 0.5], ["P", "1f", "2/3", "1/3", 0.5]], "relaxed_in": "r²SCAN", "starting_structure": "a calculated one from the Alexandria database"}, "ground_state": {"method": "r²SCAN", "program": "dft", "energy_above_hull_meV_per_atom": 174, "magnetic_order": "antiferromagnetic"}, "notes_on_the_results": {"notes": ["In the calculated order, spins are parallel out to 3.82 Å, and opposed in all of the Co–Co pairs at 4.03 Å and in all at 5.55 Å. The real crystal's pattern can be another.", "Spin–orbit coupling is added to the collinear state by second variation. In r²SCAN the spin moments within atomic spheres are Co ±0.87 μB.", "The easy axis comes out as c. Spins at right angles to it, along a, cost 0.023 meV per magnetic atom more, so K = 0.071 MJ/m³, to within about 0.237 from the k-points and how they are summed. K is too near its error, so which direction is easier isn't settled.", "In meV per magnetic atom, the energy along a less that along c is made of +0.046 from spin–orbit coupling in second variation with smearing, −0.017 from removing the smearing and −0.006 from the dipolar fields between the atoms (without a sample's shape). Half the change in each element's spin–orbit energy is Y +0.039, Co +0.010, P −0.007. That splits what two elements cause together equally between them, and would add up to the first part if second order were exact.", "Orbital moments are means over a site's atoms, projected on orthogonalised (Löwdin) atomic orbitals, in second variation, and positive where parallel to the atom's spin.", "The dipolar part is summed over the spin density of the run without spin–orbit coupling. It leaves out each atom's field on itself, taking an atom to be all the points that lie nearest to it. With touching spheres as the atoms, it would be −0.009 meV per magnetic atom, in place of −0.006.", "In its projected form, r²SCAN sees the spin density only along the direction that is being tested, so a tilt of the spins away from that direction has no exchange field.", "The finest k-mesh has 13,500 points. The directions' energies are summed on it by tetrahedra, which have no smearing but converge more slowly with the k-mesh. The density, the spin and orbital moments and the elements' shares have a Gaussian smearing of 0.1 eV. The PAW data and the cutoff, of 561 eV, are the defaults of the DFT code.", "The remaining notes are on the crystal's structure and ground state.", "Another structure of this formula, one from Alexandria in space group I4_1md, lies 12 meV per atom below the crystal."]}, "run_times": {"this_property": ["r²SCAN single point (6 atoms, 500 k-points, spin-polarised): 33 s on 4 vCPUs (Intel Xeon).", "NumPy and SciPy, dipolar sum over the spin density: 6 s on 4 vCPUs (Intel Xeon).", "r²SCAN single point with force-theorem magnetic anisotropy, continued from the converged state, 2 runs (6 atoms, 500 k-points, spin-polarised): 3.5 min (4,000-point k-mesh for the non-self-consistent bands) and 8.3 min (13,500-point k-mesh for the non-self-consistent bands) on 4 vCPUs (Intel Xeon).", "Together these used 50 vCPU-minutes."]}}